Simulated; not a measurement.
{"title": "Selective deposition: a molecule's loss from a full layer of SiMe₂(nBu)(NMe₂) [butyl(dimethylamino)dimethylsilane] on amorphous Al₂O₃ with 7.2 OH per nm², by H₂ [hydrogen]", "notation": "A star marks what is bound to the surface. Where an atom or a bond is called the face's, it may be the layer's.", "scope": "Only a few sorts of loss were searched, and “the by-product” is whatever leaves the layer. No other isomer of what leaves was searched.", "series": [{"series": "Selective deposition: a molecule's loss from a layer of SiMe₂(nBu)(NMe₂) [butyl(dimethylamino)dimethylsilane] on each surface, by H₂ [hydrogen]", "what_changes": "the surface"}, {"series": "Selective deposition: a molecule's loss from a layer of each inhibitor on amorphous Al₂O₃ with 7.2 OH per nm², by H₂ [hydrogen]", "what_changes": "the inhibitor"}, {"series": "Selective deposition: a molecule's loss from a layer of SiMe₂(nBu)(NMe₂) [butyl(dimethylamino)dimethylsilane] on amorphous Al₂O₃ with 7.2 OH per nm², by each co-reactant", "what_changes": "the co-reactant"}], "method": {"slab": "The slab was cut from a glass that the learned potential PET-MAD-S 1.6 quenched from the melt, and that r²SCAN+rVV10 relaxed to zero stress. Its lower part is held, and carries three split water molecules. That potential placed the water, and annealed the slab, and r²SCAN+rVV10 then chose among several forms. It carries a layer of SiC₆H₁₅ from SiMe₂(nBu)(NMe₂), held by Si–O bonds, in place of some of the face's H (SiMe₂(nBu)(NMe₂) + H* → SiC₆H₁₅* + C₂H₇N), with 3 in the cell, or 2.7 per nm². Learned potentials proposed that packing, and it's full by our own criterion. For each sort of loss up to three molecules were tried, from the half that the potential finds better held (or the nearest pairs, for a disulfide), and the easiest is given. A weaker one may go sooner, and the last ones later. For this record DFT relaxed all but the 52 held atoms of the slab's 174 (Al₃₆Si₃C₁₈H₅₆O₆₁), in a periodic cell of 10.36 by 10.70 Å at 90° (1.11 nm²) that is 32.5 Å high.", "dft": "Plane-wave PAW DFT, with a cutoff of 540 eV (around which the plane waves fade out), the Γ point alone, Gaussian smearing of 0.01 eV and a dipole correction. Each gas is one molecule in a box, at the same cutoff. Structures were converged on r²SCAN+rVV10's own forces, to 0.03 eV/Å unless a doubt says otherwise, by our optimiser, in which a learned potential only chooses the next point. Each energy is then a single point with a search for lower electronic states, magnetic ones included. The values in HSE06-D3(BJ), optB88-vdW, rev-vdW-DF2 and ωB97M-V are such single points on r²SCAN+rVV10's structures, and not those methods' own minima or saddles.", "search_for_poses": "The bound state is the lowest unreacted one that the searches for reactions met, so only places near the reacting sites were tried.", "search_for_reactions": "The sorts of reaction were chosen by rule, from the molecule's groups and the face's sites. Each was searched with the potential PET-MAD (PET-MAD-S 1.6, learned from r²SCAN without spin), with D3(BJ) added, from many docked starts at a few sites of each kind, by climbing from half-made bonds and by driving them. DFT followed the likeliest paths of the likeliest sorts, going by their tops and by how firmly their products are held. A product is its own path's, and a lower one may lie at another site. A saddle has a negative curvature in DFT, and was followed down on both sides. No barrier was searched for between the gas, the bound state and a path's own start. A lower path, or another reaction altogether, may exist.", "warnings": "The optimiser's points go through the program's interface for dynamics, which can warn of a trajectory's energy whenever the search jumps to an unrelated structure. A real change of electronic state at a given structure shows against its single point, and is then listed as a doubt.", "states": "All of these are r²SCAN+rVV10's, unless a key names another method. An atom's number is its place in the cell, and a bonded neighbour is any atom within about 1.3 times the sum of the covalent radii, which at a saddle can be a mere contact. Energies count from the surface before the step, with any arriving gas far away. An imaginary wavenumber is from DFT's curvature along a direction that the optimiser's model gave, so its size is a lower limit. A slab's gap and edges are those of the whole thin slab at its k-points, surface states and underside included, so they aren't the material's own. Where a molecule has no bound empty level, its LUMO is a state of its box. The dipole is the whole cell's, and is positive where its positive end is on top. Lists of vibrations hold the other atoms still, and so can give a smaller imaginary one. Positions are those of the molecule and the atoms that hold it, with the vacuum along +z."}, "known_errors": ["This method's transition states missed our check against measurements: r²SCAN+rVV10 put 18 of 19, mostly of small molecules on silicon and metals, lower against the gas than experiments do, and was off by 0.38 eV on average (76% of their mean size, or 3.7 decades in a rate at 250 °C), and rev-vdW-DF2 by 0.30 eV (59%). A second check judged r²SCAN+rVV10's mean errors by pass marks that we fixed beforehand. Its measurements are mostly of small molecules, and its desorptions mostly of weakly bound ones, near 200 K. The 55 free-energy barriers to desorption from metals were 22% off, mostly too high, which passes, but is no better than guessing one value for all (rev-vdW-DF2 was 30% off, mostly too low, and misses). Without Au and Ag r²SCAN+rVV10's error is 32%, which would miss. The 31 on bare oxides and graphite were 18% off, which passes (rev-vdW-DF2 was 29% off, and misses). The 20 prefactors of desorption were 1.5 decades off, mostly too high, which only just passes, but is no better than guessing one value for all. The 16 free-energy barriers to a first reaction on metals were 26% off, mostly too low, which misses (rev-vdW-DF2 was 26% off, mostly too low, and misses). The 14 free-energy barriers to a layer's decomposition on metals were 51% off, mostly too high, which misses, and is no better than guessing one value for all (rev-vdW-DF2 was 50% off, and misses). The worst was four times too high, in a perfect layer that left its fragments no free site, and 3 more layers gave no value. The 10 chances that a precursor reacts at a collision were 4.2 decades off, too high in 8, which misses, and is no better than guessing one value for all (rev-vdW-DF2 was 4.0 decades off, too high in 8, and misses). About half of those references are our estimates from the dose that saturates a face, whereas the calculation is for its best site. The 12 chances that H₂ or CH₄ reacts at a collision with a metal were 1.6 decades off, too high in 12, which passes (rev-vdW-DF2 was 1.0 decades off, too high in 10, and passes). The 43 full layers' densities were 27% off, which misses. On metals the outcome was right for 42 of 43 molecules that react on heating, and 18 of 27 that leave whole, which misses. Another 5 of its slowest cases hadn't ended. No rate was checked for a precursor of Mo, Ru or Hf, on a native oxide, or for any precursor on a layer.", "Outside the rates, energies are electronic ones, extrapolated to no smearing, with no zero-point, thermal or entropy terms and no spin–orbit coupling. They hold for this slab and coverage, and the slab's size wasn't varied for this case.", "The layer is one small, perfect patch, and its neighbours' rearranging adds noise to every energy. A molecule beside a gap, a step or an earlier loss may go much sooner. One that has made further bonds to the face or to its neighbours, which this layer leaves out, may go much later.", "These are calculated steps on ideal slabs, and no forecast of whether or where a film grows, even where the methods agree. A rule that we built on such steps called 22 of 50 published cases of selective deposition rightly (44%), where always saying “no selectivity” gets 25.", "The Al₂O₃ slab isn't in its lowest form. The values here count from the slab as it was prepared, unless they say otherwise."], "doubts": ["This is one patch of 1.1 nm² of one glass, whose sites differ from each other and from other patches'.", "Some of these results are doubtful; see the notes after them."], "binding": {"value": {"quantity": "adsorption energy, which is negative where it binds. With its sign turned it's the barrier to desorption, if none lies in the way of adsorption", "eV": {"r²SCAN+rVV10": -0.09, "HSE06-D3(BJ)": -0.08, "optB88-vdW": -0.09, "rev-vdW-DF2": -0.05, "ωB97M-V": -0.14}, "agreement": "The slab's 5 methods with dispersion agree on the sign, and span 0.09 eV, about a value near zero."}, "held_by": "no bond or hydrogen bond, going by distances", "shortest_distances_Å": {"its H to the face's Al": 2.67}, "states": {"the surface alone": {"bonded_neighbours_Å": {"Al63": "O66 1.78, O48 1.82, O79 1.83, O77 1.85, O52 1.96"}, "bader_charges_e": {"Al63": 2.6}, "gap_eV": {"r²SCAN+rVV10": 3.99, "HSE06-D3(BJ)": 4.84}, "band_edges_from_the_vacuum_eV": {"r²SCAN+rVV10": {"highest_filled": -6.27, "lowest_empty": -2.28}, "HSE06-D3(BJ)": {"highest_filled": -6.9, "lowest_empty": -2.06}}, "dipole_e_Å": -0.35}, "the free molecule": {"bonded_neighbours_Å": {"H175": "H176 0.74", "H176": "H175 0.74"}, "bader_charges_e": {"H175": 0.0, "H176": 0.0}, "homo_lumo_gap_eV": {"r²SCAN+rVV10": 10.91, "HSE06-D3(BJ)": 11.49}}, "the bound molecule": {"bonded_neighbours_Å": {"Al63": "O66 1.78, O48 1.82, O79 1.83, O77 1.85, O52 1.97", "H175": "H176 0.75", "H176": "H175 0.75"}, "bader_charges_e": {"Al63": 2.6, "H175": 0.04, "H176": -0.05, "sum over the atoms from the gas": -0.01}, "gap_eV": {"r²SCAN+rVV10": 4.06, "HSE06-D3(BJ)": 4.9}, "dipole_e_Å": -0.32}}, "vibrations": {"method": "r²SCAN+rVV10, harmonic, with imaginary wavenumbers written as negative", "moving_atoms": "H2", "zero_point_energy_less_the_reactants_eV": 0.1, "wavenumbers_per_cm": [4324, 524, 394, 302, 263, 237]}, "positions_Å": "O48 9.74 1.32 12.22; O52 12.66 1.44 13.29; Al63 10.76 1.20 13.73; O66 11.32 -0.47 13.54; O77 9.40 0.91 14.95; O79 10.65 2.91 14.36; H175 11.95 1.25 16.29; H176 12.35 0.80 15.84"}, "reactions": [{"sort": "the group's replacement by the co-reactant", "equation": "C₆H₁₅OSi* + H₂ → C₆H₁₆OSi + H*", "reacting_bonds": {"where_the_path's_search_began": "at an Al atom bonded to five O, for the first molecule that was tried", "bonds_to_form": ["H176–O107", "H175–Al73"], "bonds_to_break": ["H175–H176"], "bonds_free_to_break_or_stay": ["O107–Al73"]}, "outcome": "One saddle was found on the path.", "values": [{"quantity": "barrier, from the bound molecule to the highest saddle", "eV": {"r²SCAN+rVV10": 1.88, "HSE06-D3(BJ)": 1.83, "optB88-vdW": 1.93, "rev-vdW-DF2": 1.83, "ωB97M-V": 1.99}, "agreement": "The slab's 5 methods with dispersion span 0.16 eV, or 9% of r²SCAN+rVV10's value."}, {"quantity": "energy of the highest saddle, from the reactants apart", "eV": {"r²SCAN+rVV10": 1.79, "HSE06-D3(BJ)": 1.75, "optB88-vdW": 1.85, "rev-vdW-DF2": 1.78, "ωB97M-V": 1.85}, "agreement": "The slab's 5 methods with dispersion agree on the sign, and span 0.10 eV, or 6% of r²SCAN+rVV10's value."}, {"quantity": "reaction energy with all the products on the surface, from the reactants apart", "eV": {"r²SCAN+rVV10": 1.77, "HSE06-D3(BJ)": 1.7, "optB88-vdW": 1.81, "rev-vdW-DF2": 1.75, "ωB97M-V": 1.76}, "agreement": "The slab's 5 methods with dispersion agree on the sign, and span 0.11 eV, or 6% of r²SCAN+rVV10's value."}, {"quantity": "reaction energy with the by-product in the gas, from the reactants apart", "eV": {"r²SCAN+rVV10": 2.24, "HSE06-D3(BJ)": 2.22, "optB88-vdW": 2.49, "rev-vdW-DF2": 2.08, "ωB97M-V": 2.32}, "agreement": "The slab's 5 methods with dispersion agree on the sign, and span 0.41 eV, or 18% of r²SCAN+rVV10's value."}, {"quantity": "desorption energy of the by-product, which includes the surface's relaxation afterwards, with no barrier searched for", "eV": {"r²SCAN+rVV10": 0.47, "HSE06-D3(BJ)": 0.52, "optB88-vdW": 0.68, "rev-vdW-DF2": 0.33, "ωB97M-V": 0.56}, "agreement": "The slab's 5 methods with dispersion agree on the sign, and span 0.35 eV, or 74% of r²SCAN+rVV10's value."}], "states": [{"state": "the path's start", "is": "a minimum", "energy_eV": -0.09, "lengths_Å": {"H176–O107": 3.25, "H175–Al73": 4.1, "H175–H176": 0.75, "O107–Al73": 1.77}, "bonded_neighbours_Å": {"Al73": "O107 1.77, O76 1.88, O82 1.89, O57 1.89, O85 1.96", "O107": "Si153 1.62, Al73 1.77", "H175": "H176 0.75", "H176": "H175 0.75"}, "bader_charges_e": {"Al73": 2.6, "O107": -1.68, "H175": 0.04, "H176": -0.04, "sum over the atoms from the gas": -0.01}, "gap_eV": {"r²SCAN+rVV10": 4.06, "HSE06-D3(BJ)": 4.9}, "dipole_e_Å": -0.33}, {"state": "the saddle", "is": "a saddle", "energy_eV": 1.79, "lengths_Å": {"H176–O107": 1.08, "H175–Al73": 1.79, "H175–H176": 1.25, "O107–Al73": 2.02}, "angles_deg": {"H175–H176–O107": 143, "Al73–O107–H176": 70, "H176–H175–Al73": 77, "O107–Al73–H175": 70}, "imaginary_wavenumber_per_cm": 281, "bonded_neighbours_Å": {"Al73": "H175 1.79, H176 1.93, O57 1.88, O76 1.91, O85 1.92, O82 1.95, O107 2.02", "O107": "H176 1.08, Si153 1.68, Al73 2.02", "H175": "Al73 1.79", "H176": "O107 1.08, Al73 1.93"}, "bader_charges_e": {"Al73": 2.58, "O107": -1.53, "H175": -0.65, "H176": 0.52}, "gap_eV": {"r²SCAN+rVV10": 4.01, "HSE06-D3(BJ)": 4.78}, "dipole_e_Å": -0.14}, {"state": "the path's end", "is": "a minimum", "energy_eV": 1.77, "lengths_Å": {"H176–O107": 1.0, "H175–Al73": 1.71, "H175–H176": 1.54, "O107–Al73": 2.11}, "bonded_neighbours_Å": {"Al73": "H175 1.71, O57 1.87, O76 1.92, O85 1.92, O82 1.97, O107 2.11", "O107": "H176 1.00, Si153 1.69, Al73 2.11", "H175": "Al73 1.71", "H176": "O107 1.00"}, "bader_charges_e": {"Al73": 2.57, "O107": -1.51, "H175": -0.72, "H176": 0.59}, "gap_eV": {"r²SCAN+rVV10": 4.04, "HSE06-D3(BJ)": 4.81}, "dipole_e_Å": -0.05}, {"state": "the surface after the step", "is": "a minimum", "lengths_Å": {"H175–Al73": 1.63}, "bonded_neighbours_Å": {"Al73": "H175 1.63, O76 1.88, O57 1.89, O82 1.91, O85 1.98", "H175": "Al73 1.63"}, "bader_charges_e": {"Al73": 2.54, "H175": -0.75}, "gap_eV": {"r²SCAN+rVV10": 4.0, "HSE06-D3(BJ)": 4.86}, "band_edges_from_the_vacuum_eV": {"r²SCAN+rVV10": {"highest_filled": -6.29, "lowest_empty": -2.29}, "HSE06-D3(BJ)": {"highest_filled": -6.93, "lowest_empty": -2.07}}, "dipole_e_Å": -0.37}, {"state": "the leaving gas", "is": "a molecule of SiC₆H₁₆O", "lengths_Å": {"H176–O107": 0.96}, "bonded_neighbours_Å": {"O107": "H176 0.96, Si153 1.66", "H176": "O107 0.96"}, "bader_charges_e": {"O107": -1.42, "H176": 0.58}, "homo_lumo_gap_eV": {"r²SCAN+rVV10": 6.3, "HSE06-D3(BJ)": 6.66}}], "vibrations_at_its_top": {"method": "r²SCAN+rVV10, harmonic, with imaginary wavenumbers written as negative", "moving_atoms": "C6H17AlOSi", "zero_point_energy_less_the_reactants_eV": 0.14, "wavenumbers_per_cm": [3106, 3105, 3096, 3089, 3083, 3082, 3064, 3037, 3030, 3019, 3016, 3013, 3006, 2995, 2987, 2172, 1502, 1501, 1492, 1482, 1480, 1452, 1443, 1440, 1433, 1428, 1397, 1367, 1364, 1314, 1294, 1275, 1268, 1220, 1212, 1179, 1097, 1067, 1057, 1036, 972, 891, 884, 859, 847, 804, 798, 773, 760, 742, 716, 689, 673, 661, 593, 455, 414, 402, 363, 336, 300, 292, 277, 241, 229, 209, 189, 169, 152, 140, 131, 113, 104, 79, 68, 36, 28, -188]}, "positions_Å": {"the saddle": "O57 2.73 8.57 13.02; Al73 2.90 8.43 14.89; O76 3.51 6.62 14.90; O82 1.02 8.02 15.23; O85 4.60 9.33 14.77; O107 3.14 8.61 16.89; Si153 4.06 8.79 18.28; C154 4.29 10.63 18.48; H155 4.78 10.90 19.41; H156 4.90 11.03 17.66; H157 3.33 11.15 18.44; C158 5.69 7.93 17.98; H159 6.28 7.90 18.90; H160 6.32 8.43 17.23; H161 5.53 6.90 17.66; C162 5.45 7.01 21.59; C163 4.95 8.45 21.52; C164 3.48 8.58 21.11; C165 3.15 8.02 19.72; H166 5.41 6.52 20.62; H167 4.84 6.43 22.28; H168 6.48 6.97 21.93; H169 5.58 9.03 20.83; H170 5.08 8.93 22.50; H171 3.20 9.64 21.15; H172 2.87 8.07 21.86; H173 3.33 6.94 19.69; H174 2.08 8.14 19.53; H175 2.38 10.06 15.42; H176 2.74 9.51 16.48", "the surface after the step": "O57 2.73 8.53 13.07; Al73 2.83 8.33 14.94; O76 3.49 6.57 14.87; O82 0.97 8.04 15.19; O85 3.90 10.00 14.91; H175 2.98 8.55 16.55"}}, {"sort": "the group's removal with the co-reactant", "equation": "C₆H₁₅Si* + H₂ → C₆H₁₆Si + H*", "reacting_bonds": {"where_the_path's_search_began": "with its hydrogen going to an O atom bonded to one Al and one Si, for the first molecule that was tried", "bonds_to_form": ["Si153–H175", "H176–O107"], "bonds_to_break": ["H175–H176", "Si153–O107"]}, "outcome": "One saddle was found on the path.", "values": [{"quantity": "barrier, from the bound molecule to the highest saddle", "eV": {"r²SCAN+rVV10": 2.33, "HSE06-D3(BJ)": 2.31, "optB88-vdW": 2.41, "rev-vdW-DF2": 2.3, "ωB97M-V": 2.48}, "agreement": "The slab's 5 methods with dispersion span 0.18 eV, or 8% of r²SCAN+rVV10's value."}, {"quantity": "energy of the highest saddle, from the reactants apart", "eV": {"r²SCAN+rVV10": 2.24, "HSE06-D3(BJ)": 2.23, "optB88-vdW": 2.32, "rev-vdW-DF2": 2.25, "ωB97M-V": 2.34}, "agreement": "The slab's 5 methods with dispersion agree on the sign, and span 0.11 eV, or 5% of r²SCAN+rVV10's value."}, {"quantity": "reaction energy with all the products on the surface, from the reactants apart", "eV": {"r²SCAN+rVV10": 1.01, "HSE06-D3(BJ)": 0.93, "optB88-vdW": 0.99, "rev-vdW-DF2": 0.93, "ωB97M-V": 1.02}, "agreement": "The slab's 5 methods with dispersion agree on the sign, and span 0.09 eV, or 9% of r²SCAN+rVV10's value."}, {"quantity": "reaction energy with the by-product in the gas, from the reactants apart", "eV": {"r²SCAN+rVV10": 1.66, "HSE06-D3(BJ)": 1.66, "optB88-vdW": 1.93, "rev-vdW-DF2": 1.55, "ωB97M-V": 1.79}, "agreement": "The slab's 5 methods with dispersion agree on the sign, and span 0.38 eV, or 23% of r²SCAN+rVV10's value."}, {"quantity": "desorption energy of the by-product, which includes the surface's relaxation afterwards, with no barrier searched for", "eV": {"r²SCAN+rVV10": 0.65, "HSE06-D3(BJ)": 0.74, "optB88-vdW": 0.94, "rev-vdW-DF2": 0.62, "ωB97M-V": 0.77}, "agreement": "The slab's 5 methods with dispersion agree on the sign, and span 0.32 eV, or 49% of r²SCAN+rVV10's value."}], "states": [{"state": "the saddle", "is": "a saddle", "energy_eV": 2.24, "lengths_Å": {"Si153–H175": 1.76, "H176–O107": 1.1, "H175–H176": 1.19, "Si153–O107": 1.82}, "angles_deg": {"H176–H175–Si153": 76, "O107–Si153–H175": 73, "H175–H176–O107": 135, "Si153–O107–H176": 76}, "imaginary_wavenumber_per_cm": 820, "bonded_neighbours_Å": {"O107": "H176 1.10, Si153 1.82, Al73 1.85", "Si153": "H175 1.76, H176 1.88, O107 1.82, C158 1.89, C165 1.90, C154 1.93", "H175": "Si153 1.76", "H176": "O107 1.10, Si153 1.88"}, "bader_charges_e": {"O107": -1.54, "Si153": 2.97, "H175": -0.6, "H176": 0.51}, "gap_eV": {"r²SCAN+rVV10": 2.88, "HSE06-D3(BJ)": 3.6}, "dipole_e_Å": -0.57}, {"state": "the path's end", "is": "a minimum", "energy_eV": 1.01, "lengths_Å": {"Si153–H175": 1.49, "H176–O107": 0.96, "H175–H176": 2.37, "Si153–O107": 3.57}, "bonded_neighbours_Å": {"O107": "H176 0.96, Al73 1.77", "Si153": "H175 1.49, C158 1.87, C154 1.88, C165 1.88", "H175": "Si153 1.49", "H176": "O107 0.96"}, "bader_charges_e": {"O107": -1.41, "Si153": 2.88, "H175": -0.71, "H176": 0.57}, "gap_eV": {"r²SCAN+rVV10": 4.08, "HSE06-D3(BJ)": 4.93}, "dipole_e_Å": -0.29}, {"state": "the surface after the step", "is": "a minimum", "lengths_Å": {"H176–O107": 0.96}, "bonded_neighbours_Å": {"O107": "H176 0.96, Al73 1.78", "H176": "O107 0.96"}, "bader_charges_e": {"O107": -1.41, "H176": 0.57}, "gap_eV": {"r²SCAN+rVV10": 4.06, "HSE06-D3(BJ)": 4.91}, "band_edges_from_the_vacuum_eV": {"r²SCAN+rVV10": {"highest_filled": -6.34, "lowest_empty": -2.28}, "HSE06-D3(BJ)": {"highest_filled": -6.97, "lowest_empty": -2.06}}, "dipole_e_Å": -0.34}]}], "rates": {"about": "Rates are by transition-state theory, from each named method's energies on r²SCAN+rVV10's structures, with a value for each temperature. The spread is the range of the methods' logarithms. rev-vdW-DF2 and optB88-vdW are close kin, so their agreement shows little. Gases are ideal, with their translation, rigid rotation, symmetry number and spin. Calculated vibrations are r²SCAN+rVV10's harmonic ones, of the whole molecule and of the surface's light atoms that it engages. A small imaginary one counts as real, and any under 50 cm⁻¹ is raised to that. Estimated vibrations come from a rule of ours, which turns a gas's rigid motions into soft vibrations and is fitted to calculated ones, so their prefactors are only typical ones. On 919 calculated states, most of them outside that fit, it misses the free energy's thermal part by 12% on average (about 13-fold in a rate at 280 °C), and by far more with bulky ligands, so it's shifted to match a like calculated state where there is one. Every site is taken to cover 0.2 nm², to match the calculated one, to ignore its neighbours and to trap each molecule that strikes it while it's empty. Desorption follows from that by detailed balance. “At once” marks a constant over kT/h, about 10¹³ s⁻¹, where this theory fails and no spread is given. A reaction's rate is how fast an unreacted site is converted for good, if that were its only reaction. A layer's group that leaves as a molecule counts as lost only once it's in the gas. The rate includes the wait for a molecule, so it can't exceed the collisions, and methods that all reach that limit may still differ on the barrier. Tunnelling, other conformers and a weakly bound molecule's free gliding are left out, so the spread isn't the whole error. These are single steps on an ideal face, and not rates of growth.", "celsius": [150, 250, 350, 450], "gas_pressure_Pa": 10, "log10_collisions_with_a_site_per_second": [5.3, 5.2, 5.2, 5.1], "the_whole_molecule": {"vibrations": "calculated", "entropy_of_adsorption_J_per_mol_K_at_250_C_and_1_bar": -99, "desorption": {"log10_rate_constant_per_second": {"r²SCAN+rVV10": ["at once", "at once", "at once", "at once"], "rev-vdW-DF2": ["at once", "at once", "at once", "at once"], "optB88-vdW": ["at once", "at once", "at once", "at once"], "HSE06-D3(BJ)": ["at once", "at once", "at once", "at once"], "ωB97M-V": ["at once", "at once", "at once", "at once"]}}, "log10_share_of_sites_taken_if_it_did_not_react": {"r²SCAN+rVV10": [-9.0, -9.1, -9.1, -9.1], "rev-vdW-DF2": [-9.5, -9.5, -9.4, -9.4], "optB88-vdW": [-9.1, -9.1, -9.1, -9.1], "HSE06-D3(BJ)": [-9.2, -9.2, -9.2, -9.2], "ωB97M-V": [-8.5, -8.7, -8.7, -8.8], "spread": [1.0, 0.8, 0.7, 0.6]}}, "reactions": [{"equation": "C₆H₁₅OSi* + H₂ → C₆H₁₆OSi + H*", "vibrations": "calculated", "over_its_transition_state_from_the_bound_molecule": {"log10_prefactor_per_second_at_250_C": 11.6, "arrhenius_activation_energy_eV_at_250_C": {"r²SCAN+rVV10": 1.86, "rev-vdW-DF2": 1.81, "optB88-vdW": 1.92, "HSE06-D3(BJ)": 1.81, "ωB97M-V": 1.97}, "log10_rate_constant_per_second": {"r²SCAN+rVV10": [-10.5, -6.3, -3.4, -1.4], "rev-vdW-DF2": [-10.0, -5.9, -3.1, -1.1], "optB88-vdW": [-11.2, -6.9, -3.9, -1.8], "HSE06-D3(BJ)": [-10.0, -5.9, -3.1, -1.1], "ωB97M-V": [-11.9, -7.4, -4.4, -2.2], "spread": [1.9, 1.5, 1.3, 1.1]}}, "log10_reverse_rate_constant_per_second": {"r²SCAN+rVV10": ["at once", 13.0, 12.9, 12.9], "rev-vdW-DF2": [12.9, 12.8, 12.7, 12.7], "optB88-vdW": [12.8, 12.8, 12.7, 12.7], "HSE06-D3(BJ)": [12.6, 12.6, 12.6, 12.6], "ωB97M-V": [12.1, 12.2, 12.3, 12.3], "spread": [null, 0.8, 0.6, 0.6]}, "desorption_of_its_by_product": {"log10_rate_constant_per_second": {"r²SCAN+rVV10": ["at once", "at once", "at once", "at once"], "rev-vdW-DF2": ["at once", "at once", "at once", "at once"], "optB88-vdW": [11.8, "at once", "at once", "at once"], "HSE06-D3(BJ)": ["at once", "at once", "at once", "at once"], "ωB97M-V": ["at once", "at once", "at once", "at once"]}}, "log10_chance_that_a_colliding_molecule_reacts_before_it_leaves": {"r²SCAN+rVV10": [-25.0, -20.6, -17.7, -15.6], "rev-vdW-DF2": [-24.8, -20.6, -17.7, -15.6], "optB88-vdW": [-26.6, -21.3, -18.2, -16.0], "HSE06-D3(BJ)": [-24.5, -20.3, -17.4, -15.4], "ωB97M-V": [-25.7, -21.3, -18.3, -16.1], "spread": [2.1, 1.0, 0.9, 0.7]}, "log10_rate_per_site_per_second_if_it_were_the_only_reaction": {"r²SCAN+rVV10": [-19.7, -15.4, -12.5, -10.5], "rev-vdW-DF2": [-19.5, -15.3, -12.5, -10.4], "optB88-vdW": [-21.3, -16.1, -13.0, -10.9], "HSE06-D3(BJ)": [-19.2, -15.1, -12.3, -10.2], "ωB97M-V": [-20.4, -16.1, -13.1, -10.9], "spread": [2.1, 1.0, 0.8, 0.7]}}, {"equation": "C₆H₁₅Si* + H₂ → C₆H₁₆Si + H*", "vibrations": "calculated and estimated", "over_its_transition_state_from_the_bound_molecule": {"log10_prefactor_per_second_at_250_C": 11.6, "log10_rate_constant_per_second": {"r²SCAN+rVV10": [-15.3, -10.1, -6.7, -4.2], "rev-vdW-DF2": [-15.0, -9.9, -6.5, -4.0], "optB88-vdW": [-16.3, -11.0, -7.3, -4.7], "HSE06-D3(BJ)": [-15.1, -10.0, -6.5, -4.0], "ωB97M-V": [-17.1, -11.6, -7.9, -5.2], "spread": [2.1, 1.7, 1.4, 1.2]}}, "log10_rate_per_site_per_second_if_it_were_the_only_reaction": {"r²SCAN+rVV10": [-24.3, -19.2, -15.8, -13.2], "rev-vdW-DF2": [-24.5, -19.4, -15.9, -13.4], "optB88-vdW": [-25.4, -20.1, -16.5, -13.8], "HSE06-D3(BJ)": [-24.3, -19.2, -15.7, -13.2], "ωB97M-V": [-25.6, -20.2, -16.6, -14.0], "spread": [1.3, 1.0, 0.9, 0.8]}}]}, "notes_on_the_results": {"doubts": ["The layer is crowded, in that its weakest molecule gains 0.4 eV less than a lone one in r²SCAN+rVV10. Any one molecule's loss can relieve that, so a fast loss may only thin the layer."]}, "run_times": ["r²SCAN+rVV10 relaxation, with the learned potential PET-MAD choosing the steps, 9 runs (152 to 176 atoms): 58 to 191 s each on 16 vCPUs (AMD EPYC, Intel Xeon).", "r²SCAN+rVV10 single point, with a search for lower electronic states, 15 runs (152 to 176 atoms): 61 to 174 s each on 16 vCPUs (AMD EPYC, Intel Xeon).", "r²SCAN+rVV10 relaxation of a molecule in the DFT code, with the learned potential PET-MAD choosing the steps, 3 runs (2 to 24 atoms): 13 to 90 s each on 8 vCPUs (AMD EPYC, Intel Xeon).", "r²SCAN+rVV10 single point of a molecule in the DFT code, with a search for lower electronic states, 3 runs (2 to 24 atoms): 18 to 93 s each on 8 vCPUs (AMD EPYC, Intel Xeon).", "search for the step's paths with the learned potential PET-MAD and D3(BJ), 2 runs (176 atoms): 3,283 to 4,929 s each on 32 vCPUs (AMD EPYC).", "r²SCAN+rVV10 search for saddles and their ends in the DFT code, with the learned potential PET-MAD choosing the steps, 2 runs (176 atoms): 903 to 1,591 s each on 16 vCPUs (Intel Xeon).", "anneals by molecular dynamics, and relaxations with a learned potential, and not DFT, 2 runs (152 to 153 atoms): 50 to 76 s each on one shared H100.", "rev-vdW-DF2 single point of a molecule in the DFT code, with a search for lower electronic states, 3 runs (2 to 24 atoms): 10 to 55 s each on 8 vCPUs (AMD EPYC, Intel Xeon).", "optB88-vdW single point of a molecule in the DFT code, with a search for lower electronic states, 3 runs (2 to 24 atoms): 10 to 56 s each on 8 vCPUs (AMD EPYC, Intel Xeon).", "HSE06-D3(BJ) single point of a molecule in the DFT code, with a search for lower electronic states (2 atoms): 9 s on 8 vCPUs (AMD EPYC).", "ωB97M-V single point of a molecule in the DFT code, with a search for lower electronic states (2 atoms): 25 s on 8 vCPUs (AMD EPYC).", "HSE06-D3(BJ) single point of a molecule in the DFT code, with a search for lower electronic states, 2 runs (23 to 24 atoms): 68 to 69 s each on 16 vCPUs (AMD EPYC, Intel Xeon).", "ωB97M-V single point of a molecule in the DFT code, with a search for lower electronic states, 2 runs (23 to 24 atoms): 165 to 247 s each on 16 vCPUs (AMD EPYC, Intel Xeon).", "rev-vdW-DF2 single point, with a search for lower electronic states (174 atoms): 91 s on 16 vCPUs (Intel Xeon).", "optB88-vdW single point, with a search for lower electronic states (174 atoms): 47 s on 16 vCPUs (AMD EPYC).", "HSE06-D3(BJ) single point, with a search for lower electronic states (174 atoms): 235 s on 16 vCPUs (AMD EPYC).", "ωB97M-V single point, with a search for lower electronic states (174 atoms): 1,421 s on 16 vCPUs (Intel Xeon).", "rev-vdW-DF2 single points on 4 structures in the DFT code, with a search for lower electronic states, 2 runs (176 atoms): 167 to 402 s each on 16 vCPUs (AMD EPYC, Intel Xeon).", "optB88-vdW single points on 4 structures in the DFT code, with a search for lower electronic states, 2 runs (176 atoms): 380 to 863 s each on 16 vCPUs (Intel Xeon).", "HSE06-D3(BJ) single points on 4 structures in the DFT code, with a search for lower electronic states, 2 runs (176 atoms): 1,370 to 3,171 s each on 16 vCPUs (Intel Xeon).", "ωB97M-V single points on 4 structures in the DFT code, with a search for lower electronic states, 2 runs (176 atoms): 3,020 to 7,554 s each on 16 vCPUs (Intel Xeon).", "r²SCAN+rVV10 force constants by finite differences in the DFT code, 10 runs (152 to 176 atoms): 100 to 2,861 s each on 16 vCPUs (AMD EPYC, Intel Xeon).", "r²SCAN+rVV10 force constants by finite differences in the DFT code, 2 runs (2 to 24 atoms): 25 to 3,793 s each on 8 vCPUs (AMD EPYC, Intel Xeon)."]}